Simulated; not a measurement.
{"formula": "Na2CaMg(PO4)2", "space_group": "P2_1/c", "property": "Bader charges", "method": {"name": "r²SCAN, with Bader's analysis of the density", "program": "our DFT code", "known_error": "In our tests on over 100 crystals, our DFT code's and VASP's mean charges of an element differed by 0.01 e in the median, and by about 0.3 e at most, in perchlorates, where our DFT code's match a calculation with all the electrons."}, "notes": ["A Bader charge is not an oxidation state: in a salt it's usually smaller, and in an alloy it also counts how the atoms share the space.", "Our own script averages the atoms' charges, and gives any maximum of the density on a bond between two like atoms of a non-metal or metalloid to those atoms.", "The remaining notes are on the crystal's structure and ground state.", "The gap in r²SCAN is typically 20 to 30% too narrow, by our tests."], "values": {"mean_charges_e": {"Na": 0.89, "Ca": 1.66, "Mg": 1.78, "P": 3.87, "O": -1.62}, "mean_basin_volumes_Å3": {"Na": 8.0, "Ca": 12.1, "Mg": 4.6, "P": 2.7, "O": 14.9}}, "structure": {"cell": {"a": 9.085, "b": 5.184, "c": 13.395, "beta": 91.21}, "sites": [["Na", "4e", 0.0785, 0.2174, 0.387], ["Na", "4e", 0.4124, 0.219, 0.0861], ["Ca", "4e", 0.2784, 0.6843, 0.2512], ["Mg", "4e", 0.2441, 0.7392, 0.996], ["P", "4e", 0.0884, 0.2236, 0.1254], ["P", "4e", 0.4221, 0.2287, 0.3646], ["O", "4e", 0.0768, 0.6851, 0.399], ["O", "4e", 0.1084, 0.1529, 0.7281], ["O", "4e", 0.1561, 0.0952, 0.5478], ["O", "4e", 0.1677, 0.543, 0.6197], ["O", "4e", 0.3259, 0.5121, 0.8792], ["O", "4e", 0.3546, 0.0381, 0.9195], ["O", "4e", 0.4352, 0.203, 0.7544], ["O", "4e", 0.4223, 0.6791, 0.0904]], "relaxed_in": "r²SCAN", "starting_structure": "a measured one from the Crystallography Open Database"}, "ground_state": {"method": "r²SCAN", "program": "our DFT code", "energy_above_hull_meV_per_atom": 0, "magnetic_order": "none"}, "run_times": {"this_property": ["Our DFT code, r²SCAN single point with Bader charges (56 atoms, 60 k-points): 45 s on 16 vCPUs (AMD EPYC)."]}}